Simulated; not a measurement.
{"formula": "InHf4N2S", "space_group": "P-6m2", "property": "Bader charges", "method": {"name": "r²SCAN, with Bader's analysis of the density", "program": "our DFT code", "known_error": "In our tests on over 100 crystals, our DFT code's and VASP's mean charges of an element differed by 0.01 e in the median, and by about 0.3 e at most, in perchlorates, where our DFT code's match a calculation with all the electrons."}, "notes": ["Sites are numbered by element in the order of the structure's list, and are given only where an element's atoms differ by 0.05 e or more.", "A Bader charge is not an oxidation state: in a salt it's usually smaller, and in an alloy it also counts how the atoms share the space.", "Our own script averages the atoms' charges, and gives any maximum of the density on a bond between two like atoms of a non-metal or metalloid to those atoms.", "Electrons between the atoms, as in an electride, count as an atom's unless the density has a maximum there.", "The values leave out spin–orbit coupling."], "values": {"mean_charges_e": {"In": -0.96, "Hf": 1.63, "N": -2.04, "S": -1.5}, "charges_of_unlike_sites_e": {"Hf1": 1.75, "Hf2": 1.51}, "mean_basin_volumes_Å3": {"In": 26.3, "Hf": 13.5, "N": 12.2, "S": 19.5}}, "structure": {"cell": {"a": 3.285, "c": 13.296}, "sites": [["In", "1a", 0, 0, 0], ["Hf", "2g", 0, 0, 0.3647], ["Hf", "2h", "1/3", "2/3", 0.182], ["N", "2i", "2/3", "1/3", 0.2709], ["S", "1d", "1/3", "2/3", 0.5]], "relaxed_in": "r²SCAN", "starting_structure": "a calculated one from the Open Quantum Materials Database"}, "ground_state": {"method": "r²SCAN", "program": "our DFT code", "energy_above_hull_meV_per_atom": 77, "magnetic_order": "none"}, "run_times": {"this_property": ["Our DFT code, r²SCAN single point with Bader charges (8 atoms, 900 k-points): 35 s on 4 vCPUs (AMD EPYC)."]}}